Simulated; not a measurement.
{"formula": "C30H10Eu4O26", "space_group": "P-1", "property": "orbital make-up of the electronic states", "method": {"name": "r²SCAN+rVV10, with Löwdin's projections of the states", "program": "our DFT code", "known_error": "In our tests on 61 crystals, our DFT code and VASP agreed within 0.05 eV on a centre and 1 point on a share nine times in ten, but another choice of orbitals often changes a share by 10 to 60% of itself, and typically moves a centre by 0.1 eV, or by 0.3 for an early metal's d and 0.7 for a metal's p."}, "notes": ["Our DFT code projects the states on free atoms' orbitals, made orthogonal by Löwdin's method, and our own script averages over energy, so counts and shares are approximate.", "A shell's centre is the mean energy of the middle 80% of its filled states, over all its element's atoms, and its marks are the means around their 10% and 90% points. Its count includes its share of the bonds, so a formally empty shell has one too.", "What a shell has below the lowest energy that is counted, as in the 2s bands of N, O and F, is left out, so its count can be short.", "Energies are from the valence-band top, and states are counted down to −12 eV. A shell may have gaps between its marks, so its centre is a mean and needn't be a level. Weight in a distant band can pull a mark far out, and the centre too.", "The shares of the highest filled and the lowest empty state are means over any states that are degenerate with them. Those within 0.3 eV can differ, since a flatter band nearby can outweigh that state.", "The rest of the states lies in shells that aren't named, such as most elements' outer s, or in no orbital, as between the atoms. Most metals' empty p shells aren't projected on, so their neighbours' counts and shares take in part of that weight.", "The d shell of Eu is wide enough to take in part of the neighbours' states, so its weight in the filled states can be too high.", "These states are calculated without spin–orbit coupling, which would split Eu 4f.", "The remaining notes are on the crystal's structure and ground state.", "r²SCAN puts Eu's filled 4f levels too high, which narrows the gap of a compound of divalent Eu or closes it, and its volume can be 5% too small. It also binds trivalent Eu too weakly, by about 0.6 eV for each Eu atom beyond its usual error, in our test against measurement.", "Beside the open 4f shell of trivalent Ce, Eu or Yb, the gap in r²SCAN+rVV10 usually opens at the 4f levels, and was 4 to 8 times too narrow in our tests on five oxides.", "r²SCAN+rVV10 can choose the wrong magnetic order, or give one to a crystal that really has none."], "caution": "The crystal's structure or ground state is in some doubt; see the notes after the results.", "structure": {"cell": {"a": 7.444, "b": 10.309, "c": 11.467, "alpha": 111.25, "beta": 92.76, "gamma": 111}, "sites": [["Eu", "2i", 0.1986, 0.4144, 0.4403], ["Eu", "2i", 0.2442, 0.1008, 0.1352], ["H", "2i", 0.0891, 0.9335, 0.7458], ["H", "2i", 0.1647, 0.8358, 0.7943], ["H", "2i", 0.1632, 0.3337, 0.7542], ["H", "2i", 0.1713, 0.9927, 0.4473], ["H", "2i", 0.3412, 0.7008, 0.2038], ["C", "2i", 0.0704, 0.1932, 0.9108], ["C", "2i", 0.1434, 0.7597, 0.4973], ["C", "2i", 0.1743, 0.3599, 0.9488], ["C", "2i", 0.2095, 0.4139, 0.8535], ["C", "2i", 0.1998, 0.4267, 0.1903], ["C", "2i", 0.2248, 0.4652, 0.0767], ["C", "2i", 0.2995, 0.5688, 0.8818], ["C", "2i", 0.3077, 0.6198, 0.1052], ["C", "2i", 0.3159, 0.9956, 0.4697], ["C", "2i", 0.3277, 0.6179, 0.7734], ["C", "2i", 0.3307, 0.8757, 0.4927], ["C", "2i", 0.3511, 0.6732, 0.01], ["C", "2i", 0.4358, 0.24, 0.4574], ["C", "2i", 0.4526, 0.8436, 0.0592], ["C", "2i", 0.4816, 0.1196, 0.4774], ["O", "2i", -0.015, 0.8968, 0.2039], ["O", "2i", 0.0097, 0.2168, 0.5106], ["O", "2i", 0.0301, 0.1441, -0.0005], ["O", "2i", 0.0479, 0.8358, 0.7523], ["O", "2i", 0.093, 0.4703, 0.2614], ["O", "2i", 0.1413, 0.6467, 0.5197], ["O", "2i", 0.2751, 0.5167, 0.6625], ["O", "2i", 0.2998, 0.1974, 0.364], ["O", "2i", 0.3038, 0.3633, 0.2196], ["O", "2i", 0.3739, 0.096, 0.9543], ["O", "2i", 0.363, 0.9167, 0.1242], ["O", "2i", 0.4035, 0.7598, 0.8], ["O", "2i", 0.4904, 0.6238, 0.4626]], "relaxed_in": "r²SCAN+rVV10", "starting_structure": "a measured one from the Crystallography Open Database"}, "values": {"filled_shells": {"Eu 5d": {"electrons_per_atom": 1.1, "centre_eV": -4.28, "lower_mark_eV": -7.6, "upper_mark_eV": -1.1}, "Eu 4f": {"electrons_per_atom": 6.2, "centre_eV": -1.14, "lower_mark_eV": -1.9, "upper_mark_eV": -0.5}, "H 1s": {"electrons_per_atom": 0.6, "centre_eV": -5.86, "lower_mark_eV": -9.3, "upper_mark_eV": -3.0}, "C 2p": {"electrons_per_atom": 2.4, "centre_eV": -5.06, "lower_mark_eV": -9.9, "upper_mark_eV": -0.9}, "O 2p": {"electrons_per_atom": 4.7, "centre_eV": -3.27, "lower_mark_eV": -7.1, "upper_mark_eV": -0.7}}, "shares_within_0.3_eV_of_the_valence_band_top_percent": {"O 2p": 56, "C 2p": 31, "Eu 4f": 11, "Eu 5d": 1, "the rest": 1}, "shares_within_0.3_eV_of_the_conduction_band_bottom_percent": {"Eu 4f": 84, "O 2p": 13, "C 2p": 2, "the rest": 1}, "shares_of_the_highest_filled_state_percent": {"C 2p": 52, "O 2p": 39, "Eu 4f": 8, "the rest": 1}, "shares_of_the_lowest_empty_state_percent": {"Eu 4f": 92, "O 2p": 5, "C 2p": 1, "the rest": 2}, "other_spins_edge_below_the_valence_band_top_eV": 0.03, "other_spins_edge_above_the_conduction_band_bottom_eV": 2.61, "top_and_bottom_have_opposite_spins": false}, "ground_state": {"method": "r²SCAN+rVV10", "program": "our DFT code", "energy_above_hull_meV_per_atom": 142, "magnetic_order": "ferromagnetic", "kind_of_order_is_decided_in_this_method": false}, "notes_on_the_results": {"notes": ["The remaining notes are on the crystal's structure and ground state.", "Its Eu has a moment of about 6 μB, which marks it as trivalent, or nearly so. The real trivalent ion has no moment in its ground state, since its orbital moment, which is left out here, cancels its spin. r²SCAN+rVV10 also puts its one empty majority-spin 4f level at or just above the Fermi level, which closes any real gap or makes it far too narrow.", "The magnetic order is undecided, since the lowest states are too close to rank with confidence.", "The gap depends on the order: in r²SCAN+rVV10 and on the same k-points, another state, with opposed spins and no net moment, has a gap that is 0.05 eV wider."]}, "run_times": {"this_property": ["Our DFT code, r²SCAN+rVV10 single point with density of states, with its SCF unconverged (70 atoms, 60 k-points, 336-point k-mesh for the density of states, spin-polarised): 13 min on 16 vCPUs (AMD EPYC).", "Our DFT code, r²SCAN+rVV10 single point with density of states (70 atoms, 60 k-points, 336-point k-mesh for the density of states, spin-polarised): 49 min on 32 vCPUs (Intel Xeon).", "Together these used 30 vCPU-hours."]}}